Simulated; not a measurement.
{"formula": "VO2", "space_group": "P2_1/c", "property": "band gap and magnetic moments under pressure", "method": {"name": "r²SCAN+U (U = 1 eV on V), from cells of slightly less and more volume with the shape and atoms relaxed, at 0 K", "program": "dft", "known_error": "In our tests of r²SCAN on nine mostly stiff crystals without moments, the gap's dE/d ln V was on average 1.0 eV from the measured one and its dE/dP 7 meV per GPa, though a soft crystal's error per GPa can be many times that, and those tests say nothing of a magnet's slopes."}, "notes": ["The remaining notes are on the crystal's structure and ground state.", "A crystal with this formula and space group has been made, but this one began from another, predicted structure, and needn't have the same arrangement of atoms.", "r²SCAN+U can choose the wrong magnetic order, or give one to a crystal that really has none.", "A U can give moments to a compound with one d electron that really has none, as it does the metal SrVO₃, and VO₂, whose ions really pair."], "caution": "Some of these results are doubtful; see the notes after them.", "values": {"gap_slope_with_pressure_meV_per_GPa": null, "gap_slope_with_log_volume_eV": null, "least_direct_gap_slope_with_log_volume_eV": null, "log_moment_slope_with_log_volume": 0.46, "hydrostatic_bulk_modulus_GPa": 196}, "measured": ["Measured on VO2 (monoclinic M1, P21/c): bulk modulus 194 GPa (single crystal, 300 K, single-crystal XRD equation of state)."], "structure": {"cell": {"a": 5.386, "b": 5.062, "c": 9.061, "beta": 90.24}, "sites": [["V", "4e", 0.0936, 0.1467, 0.1247], ["V", "4e", 0.394, 0.6305, 0.1325], ["O", "4e", 0.1115, 0.0384, 0.7302], ["O", "4e", 0.1457, 0.6876, 0.5033], ["O", "4e", 0.3475, 0.1701, 0.5133], ["O", "4e", 0.389, 0.546, 0.7246]], "relaxed_in": "r²SCAN+U (U = 1 eV on V)", "starting_structure": "a calculated one from the Materials Project"}, "ground_state": {"method": "r²SCAN+U", "program": "dft", "energy_above_hull_meV_per_atom": 25, "band_gap_eV": 0.32, "magnetic_order": "ferromagnetic"}, "notes_on_the_results": {"notes": ["With 1% less and more volume (steps of 0.01 in ln V), and the shape and atoms relaxed, in the same magnetic order, the pressure changes by +2.01 and −1.90 GPa, which is a bulk modulus of 196 GPa. Each 1% of volume changes a by 0.37%, b by 0.29% and c by 0.34%, and the angles too.", "The r²SCAN+U gap changes by −28 meV when squeezed and by +33 meV when stretched. Those make no single slope. The squeezed side alone gives a dE/d ln V of 2.80 eV and the stretched side 3.27, and neither counts as a result.", "The least direct gap changes by −28 meV when squeezed and by +33 meV when stretched. Those make no single slope. The squeezed side alone gives a dE/d ln V of 2.80 eV and the stretched side 3.29, and neither counts as a result.", "The integral of the spin density's size, which is 0.43 μB per atom, changes by −0.45% when squeezed and by +0.46% when stretched, so d ln m/d ln V is 0.46. The net moment doesn't change.", "The remaining notes are on the crystal's structure and ground state.", "The crystal lies 25 meV per atom above another structure of this formula, one from our own calculations in space group P2_1/c too but with its atoms arranged differently.", "Another structure of this formula, a measured one (COD 3000344) in space group P2_1/c too but with its atoms arranged differently, lies 16 meV per atom below the crystal."]}, "run_times": {"this_property": ["r²SCAN+U relaxation in a fixed cell, 7 runs (24 atoms, 150 k-points, spin-polarised): from 14 s (1 step) to 89 s (8 steps) on 16 vCPUs (AMD EPYC), summing to 6.3 min.", "r²SCAN+U single point with band energies, 3 runs (24 atoms, 150 k-points, bands at 46 k-points, spin-polarised): 22 to 26 s each on 16 vCPUs (AMD EPYC), summing to 71 s.", "Together these used 2.0 vCPU-hours."]}}